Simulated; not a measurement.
{"formula": "La5V2O12", "space_group": "C2", "property": "surface energy and band edges", "of": {"face": "(1 1 1)", "terminations": ["La3O4, with O at 0.67 Å and VO at 1.26 Å beneath it as cut", "O, with V at 0.25 Å beneath it as cut"]}, "method": {"name": "r²SCAN+U (U = 1 eV on V) on a slab", "program": "dft"}, "notes": ["Those differ slightly, which adds to the error of any difference between the runs, and can by itself fail a check.", "The cut breaks 13.0 La–O (2.41 to 2.56 Å) and 4.3 V–O (1.83 to 2.25 Å) bonds per nm², for the two new faces together.", "The slab's two sides differ, so its energy and stress are their means, and any pair of numbers is in the order of the terminations.", "With a U, the d or f electrons at a face may have several states, and no other was sought.", "The slab is bare and stoichiometric. A learned potential (PET-OMat) chose its cut.", "The remaining notes are on the crystal's structure and ground state.", "r²SCAN+U can choose the wrong magnetic order, or give one to a crystal that really has none.", "A U can give moments to a compound with one d electron that really has none, as it does the metal SrVO₃, and VO₂, whose ions really pair.", "With a U, an order of the d orbitals can distort a crystal far more than it really does."], "caution": "Some of these results are doubtful; see the notes after them.", "values": {"mean_surface_energy_J_per_m2": null, "ionisation_energy_eV": null, "electron_affinity_eV": null}, "structure": {"cell": {"a": 12.691, "b": 6.089, "c": 7.765, "beta": 107.44}, "sites": [["La", "2a", 0, 0, 0], ["La", "4c", 0.1879, 0.4975, 0.8554], ["La", "4c", 0.1917, 0.4996, 0.3353], ["V", "2b", 0, 0.2006, 0.5], ["V", "2b", 0, 0.7275, 0.5], ["O", "4c", 0.0015, 0.0182, 0.672], ["O", "4c", 0.0013, 0.5022, 0.3333], ["O", "4c", 0.1501, 0.2599, 0.5727], ["O", "4c", 0.1507, 0.7477, 0.5731], ["O", "4c", 0.1552, 0.7503, 0.0808], ["O", "4c", 0.1556, 0.2483, 0.0815]], "relaxed_in": "r²SCAN+U (U = 1 eV on V)", "starting_structure": "a calculated one from the Alexandria database", "slab": {"atoms": 95, "thickness_A": 20.6, "surface_cell": {"a": 7.04, "b": 9.87, "gamma": 86.9}}}, "ground_state": {"method": "r²SCAN+U", "program": "dft", "energy_above_hull_meV_per_atom": 26, "magnetic_order": "ferromagnetic", "kind_of_order_is_decided_in_this_method": false}, "notes_on_the_results": {"notes": ["As cut, the slab has an electric field inside, from a polar cut or from charge that passes between its sides, and it wasn't relaxed. Another termination of this face needn't have one. Such a field tilts a slab's levels, and makes its energy depend on its thickness. So its figures are unreliable, and none is given as a value.", "The remaining notes are on the crystal's structure and ground state.", "The crystal's relaxation began in space group C2/m with 19 atoms in the primitive cell, and didn't keep that symmetry.", "The magnetic order is undecided, since the lowest states are too close to rank with confidence.", "The gap depends on the order: in r²SCAN+U and on the same k-points, another state, with opposed spins and no net moment, has a gap that is 0.05 eV wider."], "on_the_method": {"known_error": "None applies, since it gives no value."}}, "run_times": {"this_property": ["The learned potential PET-OMat, first guess at the structure, which DFT may not use (19 atoms): 8 s on 4 vCPUs (AMD EPYC).", "The learned potential PET-OMat, screening and relaxations of candidate slabs, 6 runs (at most 96 atoms): from 69 s (1 face) to 5.7 min (14 faces) on 16 vCPUs, summing to 16 min.", "r²SCAN+U single point, with its SCF unconverged (114 atoms, 6 k-points, spin-polarised, cell with vacuum): 19 min on 32 vCPUs (AMD EPYC).", "r²SCAN+U single point, 2 runs (spin-polarised, cell with vacuum): 59 min (57 atoms, 72 k-points) and 2.7 h (114 atoms, 6 k-points) on 32 vCPUs.", "r²SCAN+U single point (57 atoms, 12 k-points, spin-polarised, cell with vacuum): 9.2 min on 16 vCPUs (AMD EPYC).", "r²SCAN+U single point, 4 runs (19 atoms, spin-polarised): from 40 s to 57 s (both of those: 48 k-points) on 4 vCPUs (AMD EPYC), summing to 3.4 min.", "r²SCAN+U single point, 3 runs (spin-polarised, cell with vacuum): from 8.4 min (57 atoms, 56 k-points) to 53 min (114 atoms, 40 k-points) on 32 vCPUs, summing to 1.9 h.", "r²SCAN+U single point, 13 runs (spin-polarised): from 13 s (38 atoms, 4 k-points, cell with vacuum) to 9.7 min (95 atoms, 9 k-points, cell with vacuum) on 16 vCPUs (AMD EPYC), summing to 43 min.", "r²SCAN+U relaxation in a fixed cell, 3 runs (spin-polarised): from 37 s (19 atoms, 48 k-points, 7 steps) to 2.2 min (57 atoms, 9 k-points, cell with vacuum, 8 steps) on 16 vCPUs (AMD EPYC), summing to 4.4 min.", "r²SCAN+U single point with band energies (57 atoms, 12 k-points, bands at 20 k-points, spin-polarised, cell with vacuum): 3.8 min on 16 vCPUs (AMD EPYC).", "r²SCAN+U single point with band energies (19 atoms, 30 k-points, bands at 1 k-point, spin-polarised): 21 s on 4 vCPUs (AMD EPYC).", "HSE06 single point with band energies (19 atoms, 30 k-points, bands at 4 k-points, spin-polarised): 81 s on 16 vCPUs (AMD EPYC).", "HSE06 single point (38 atoms, 4 k-points, spin-polarised, cell with vacuum): 22 min on 16 vCPUs (AMD EPYC).", "Together these used 216 vCPU-hours.", "These runs were for 7 cuts of its faces together."]}}